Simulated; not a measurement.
{"property": "formation energy and charge levels of a defect in a 2D semiconductor or insulator", "host": "monolayer ZrNCl (β)", "formula": "ZrNCl", "defect": "a vacancy on a site of Cl", "symbol": "v_Cl", "series": ["Atoms on a site of Cl, in monolayer ZrNCl, with what is put in changing", "Monolayers with a vacancy on the site of an anion, with the host changing"], "method": "Plane-wave PAW DFT in our DFT code, on a free-standing monolayer that repeats only in its plane, with no symmetry and no vibrations. r²SCAN+rVV10 made 49 rough relaxations in a cell of 72 sites at one k-point, from different sites, remade bonds, random moves and net spins, and from the lowest neutral shapes among 120 relaxations in the learned potential PET-MAD and in another. r²SCAN+rVV10 relaxed the lowest few at each charge in the main cell of 162 sites at Γ, and HSE06, which has no dispersion here, relaxed the lowest few of those, and each charge's shape at the next. r²SCAN+rVV10 also tried HSE06's lowest. rev-vdW-DF2 relaxed only r²SCAN+rVV10's lowest, or failing that HSE06's. Each of these three functionals has its own lattice, which is held. Forces were brought under 0.025 eV/Å. The charges from −2 to +2 were tried. The screened hybrid is a single point on HSE06's structure. It is r²SCAN with a share of exact exchange that follows the sheet's calculated screening, from 16% at short range to 100% at long range. Spin–orbit coupling is only in the values that name it, which are single points with any moment along the normal. Each listed charge's lowest state in the main cell was tested by our DFT code's search for lower electronic states. A charged cell is corrected to a lone defect by our own form of the dielectric-slab correction (after Komsa and others, Phys. Rev. X 4, 031044), with r²SCAN+rVV10's static polarisabilities and the far atoms' potentials.", "lab_check_and_known_error": "This kind missed its lab check for levels, sites and ionisation energies, and passed it for the type of doping. The levels were measured by tunnelling in Mo and W dichalcogenides on substrates, while these sheets are free, and are themselves uncertain by 0.1 to 0.35 eV. With spin–orbit shifts added, HSE06's one-electron levels missed 21 measured depths by 0.30 eV on average (14% of the gap, against a mark of 10%), mostly by being shallower, and ordered 87% of clearly different pairs rightly. Its charge transition levels missed 12 by 0.29 eV (15%), the screened hybrid's by 0.27 (14%), and both ordered only 55% rightly. HSE06 had the measured type of doping in 24 of 26 cases, and the site, shape or spin in 10 of 14, some of them measured on thicker crystals, and two hosts' ionisation energies missed by 3% on average. Before doubtful measurements were set aside those were 25 of 29, 10 of 15 and, for three hosts, 6%. No formation energy was checked against a measurement. In r²SCAN+rVV10, and mostly in Mo and W dichalcogenides, a cell about twice as large moved formation energies and levels by 0.02 eV on average (under 1% of the mean energy or gap), though a shallow carrier's can move by 0.2. In that functional VASP repeated 49 formation energies to 0.02 eV on average (0.7% of their mean size), and 99 levels to under 0.01 eV (0.3% of the gap). In 59 cases from across this kind, a search with three times the starts found an HSE06 state that was over 0.1 eV lower (4% of a typical gap) at 10 of 195 charges, by up to 0.85 eV, though at none in a Mo or W dichalcogenide.", "definitions": "A defect counts as named while its guests stay near their sites and no other atom leaves its own by most of a bond. Other defects of the same atoms, such as swaps, weren't searched in full. Charge transition levels are thermodynamic, between the lowest shapes and spins found at each charge, and include the weakly screened energy of charging a sheet in vacuum. Of the band gaps, only the screened hybrid's and G₀W₀'s have that energy too, so a level just beyond another method's edge (a negative depth) can be inside a free sheet's gap. The screened hybrid's depths can be a few tenths of an eV too large, as its gap is mostly wider than G₀W₀'s and lacks spin–orbit coupling. A substrate or a dielectric would narrow the gap, and make donors and acceptors shallower. A carrier spreads over the cell if its mean weight on the outer half of the atoms is over 60% of that on all. A charge that is only such a carrier isn't counted, and a method that doesn't hold a charge has no value for its levels. A defect that is positive at mid-gap acts as a donor, and one that is negative as an acceptor, while a neutral one may still be a deep trap. There two charges are given where a level lies within 0.1 eV, and a neutral defect's spread carrier counts as given up. The screening length is 2π times the in-plane polarisability. One-electron levels are Kohn–Sham eigenvalues above that method's valence band, aligned by the far atoms with no charge correction. They're among the ten bands on either side of the last filled one, less those that spread over the cell. Without spin or spin–orbit coupling each holds two electrons. HSE06's solid reservoirs have r²SCAN+rVV10's cells, which are scaled to its own minimum unless they hold layers, chains or molecules. In a limit that is rich in one of the host's elements, the monolayer sets the other's, and no further compound is considered. A method in which the monolayer is unstable against its elements has no such limits. Heights count from the bent sheet, and nearest atoms are in Å from the defect's middle, with z along the normal. Moments are Hirshfeld's. A small v is a vacancy.", "notes": ["At the charge +2, r²SCAN+rVV10 didn't hold a further hole at the defect.", "At the charge -1, r²SCAN+rVV10 didn't hold a further electron at the defect.", "At the charge -2, r²SCAN+rVV10 didn't hold a further electron at the defect."], "host_values": {"lattice_constants_Å": {"HSE06": [3.604], "r²SCAN+rVV10": [3.604], "rev-vdW-DF2": [3.609]}, "bonds_in_HSE06_Å": {"Zr–N": [2.13, 2.15], "Zr–Cl": [2.75]}, "band_gap_eV": {"HSE06": 2.89, "screened hybrid": 3.88, "r²SCAN+rVV10": 2.19, "rev-vdW-DF2": 1.91, "r²SCAN+rVV10 with spin–orbit coupling": 2.19, "G₀W₀ from r²SCAN, on HSE06's structure": 3.54}, "valence_band_from_the_vacuum_eV": {"HSE06": -7.43, "screened hybrid": -7.97, "r²SCAN+rVV10": -6.95, "rev-vdW-DF2": -6.88, "r²SCAN+rVV10 with spin–orbit coupling": -6.95}, "static_screening_length_in_r²SCAN+rVV10_Å": 63.2, "carriers_trapped_by_the_perfect_sheet": {"about": "In the same cells and methods, the sheet with no defect was searched for a pair of holes or of electrons that traps itself, from joined atoms and broken bonds, and in HSE06 for a single carrier, from a few distortions. A positive depth means that they are lower trapped than in the band, and a negative one that the state is metastable. No barrier to trapping was calculated, and none of this was checked against a measurement.", "states": [{"carriers": "two holes", "structure_in_HSE06": "Of the host's atoms, these have drawn together: N–N from 2.69 to 1.55 Å.", "transition": "(+2/0)", "above_the_valence_band_eV": {"HSE06": -0.13, "screened hybrid": 0.3, "r²SCAN+rVV10": -0.67}}]}, "formation_energy_eV_per_formula_unit": {"HSE06": -5.98, "r²SCAN+rVV10": -6.49, "rev-vdW-DF2": -5.94}}, "formation_energy_when_neutral_eV": {"caution": "Some of these results are doubtful; see the notes after them.", "from Cl₂ gas": {"HSE06": 3.54, "r²SCAN+rVV10": 3.9, "rev-vdW-DF2": 3.51}, "notes_on_the_results": {"caution": ["A carrier spreads over the cell, so this value depends on the cell's size. In r²SCAN+rVV10 it moves by +0.24 eV from Γ to the zone's boundary."]}}, "charge_with_the_Fermi_level_at_mid_gap": {"HSE06": "+1", "screened hybrid": "+1", "r²SCAN+rVV10": "+1", "rev-vdW-DF2": "+1"}, "charges_stable_within_the_gap": {"HSE06": [1, 0], "screened hybrid": [1, 0]}, "charge_transition_levels": [{"transition": "(+1/0)", "caution": "Some of these results are doubtful; see the notes after them.", "from_the_vacuum_eV": {"HSE06": -4.94, "screened hybrid": -4.91, "r²SCAN+rVV10": -5.1, "rev-vdW-DF2": -5.3, "r²SCAN+rVV10 with spin–orbit coupling": -5.09}, "above_the_valence_band_eV": {"HSE06": 2.49, "screened hybrid": 3.06, "r²SCAN+rVV10": 1.85, "rev-vdW-DF2": 1.57, "r²SCAN+rVV10 with spin–orbit coupling": 1.85}, "below_the_conduction_band_eV": {"HSE06": 0.4, "screened hybrid": 0.82, "r²SCAN+rVV10": 0.34, "rev-vdW-DF2": 0.34, "r²SCAN+rVV10 with spin–orbit coupling": 0.34}, "notes_on_the_results": {"caution": ["A carrier spreads over the cell, so this is a shallow, band-like level whose depth is mostly set by the cell's size, above all in the screened hybrid. In r²SCAN+rVV10 it moves by +0.24 eV from Γ to the zone's boundary."]}}], "agreement_of_the_methods": "HSE06, r²SCAN+rVV10 and rev-vdW-DF2 agree on the sign of the formation energy from the elements, and span 0.39 eV, or 10% of the largest. HSE06, screened hybrid, r²SCAN+rVV10 and rev-vdW-DF2 agree on its charge at mid-gap. From the vacuum, the 4 functionals' (+1/0) levels span 0.39 eV, or 13% of HSE06's gap.", "states": [{"charge": 1, "method": "HSE06", "net_spin_μB": 0, "structure": "A site of Cl is empty, and around it N–Zr is 2.11 Å, against 2.13 Å in the perfect sheet.", "one_electron_levels_in_the_gap_eV": {"HSE06": [], "r²SCAN+rVV10 with spin–orbit coupling": []}, "charge_correction_eV": 0.88, "nearest_atoms": ["Zr -1.87 1.08 1.24", "Zr 1.88 1.08 1.24", "Zr 0.00 -2.17 1.23", "N 0.00 1.99 0.92", "N -1.72 -0.99 0.92", "N 1.72 -0.99 0.92", "Cl 3.56 0.03 3.10", "Cl -1.76 -3.10 3.10", "Cl 1.80 3.08 3.10", "Cl -3.57 0.03 3.10", "Cl -1.81 3.08 3.10", "Cl 1.76 -3.10 3.10"]}, {"charge": 0, "method": "HSE06", "net_spin_μB": 1, "structure": "A site of Cl is empty, and around it N–Zr is 2.10 Å, against 2.13 Å in the perfect sheet.", "electrons_spread_over_the_cell": 1, "one_electron_levels_in_the_gap_eV": {"HSE06": [], "r²SCAN+rVV10 with spin–orbit coupling": []}, "nearest_atoms": ["Zr 0.00 -2.17 1.23", "Zr 1.87 1.08 1.23", "Zr -1.88 1.08 1.23", "N 1.72 -0.99 0.92", "N 0.00 1.99 0.92", "N -1.72 -1.00 0.92", "Cl 1.80 3.07 3.11", "Cl 3.56 0.03 3.10", "Cl -1.76 -3.10 3.10", "Cl 1.76 -3.10 3.10", "Cl -3.56 0.02 3.10", "Cl -1.80 3.07 3.10"]}], "run_times": ["r²SCAN+rVV10 single point in our DFT code (72 atoms): 18 s on 4 vCPUs (AMD EPYC).", "r²SCAN+rVV10 rough relaxations of the search, up to eight in turn, in our DFT code, 14 runs (71 atoms): 34 to 1,807 s each on 4 vCPUs (AMD EPYC, Intel Xeon).", "relaxations with a learned potential, and not DFT (71 atoms): 8 s on one shared H100.", "relaxations with the learned potential PET-MAD, and not DFT (71 atoms): 164 s on 16 vCPUs (AMD EPYC).", "r²SCAN+rVV10 single point in our DFT code, 4 runs (161 to 162 atoms): 39 to 71 s each on 16 vCPUs (AMD EPYC).", "r²SCAN+rVV10 relaxation in our DFT code, 7 runs (161 atoms): 58 to 211 s each on 16 vCPUs (AMD EPYC, Intel Xeon).", "HSE06 single point in our DFT code (162 atoms): 19 s on one H200.", "HSE06 relaxation in our DFT code, 2 runs (161 atoms): 15 to 23 s each on one H200.", "HSE06 search for a lower electronic state in our DFT code, 2 runs (161 atoms): 39 to 54 s each on one H200.", "r²SCAN+rVV10 search for a lower electronic state in our DFT code, 2 runs (161 atoms): 177 to 216 s each on 16 vCPUs (AMD EPYC).", "screened hybrid single point in our DFT code (162 atoms): 34 s on one H200.", "screened hybrid single point with a search for a lower electronic state in our DFT code, 2 runs (161 atoms): 52 to 136 s each on one H200.", "rev-vdW-DF2 single point in our DFT code (162 atoms): 36 s on 16 vCPUs (AMD EPYC).", "rev-vdW-DF2 relaxation with a search for a lower electronic state in our DFT code, 2 runs (161 atoms): 51 to 177 s each on 16 vCPUs (AMD EPYC).", "r²SCAN+rVV10 spin–orbit single point in our DFT code (162 atoms): 17 s on one H200.", "r²SCAN+rVV10 spin–orbit single point with a search for a lower electronic state in our DFT code, 2 runs (161 atoms): 21 to 41 s each on one H200."]}